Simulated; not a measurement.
{"formula": "Ba8CoTi3Si8O32", "space_group": "P4", "property": "electric field gradients and quadrupole couplings", "method": {"name": "r²SCAN+U (U = 2.3 eV on Co and 1.4 eV on Ti)", "program": "dft", "known_error": "In our tests on 74 crystals, none a known magnet or with a U, 83 quadrupole couplings lay typically 10% from the measured ones, but small ones can be far off, and in four salts with nearly degenerate d orbitals Fe's Mössbauer splittings were mostly 1.6 to 3 times too large."}, "notes": ["The gradients are for atoms at rest. Vzz is the tensor's principal value of largest size. A coupling is the size of eQVzz/h, for the isotope's tabulated quadrupole moment Q (Stone, IAEA, INDC(NDS)-0833, 2021). A site's number counts its element's sites in the structure's order.", "The gradients are those of the magnetic state, whose order, uneven filling of the orbitals or slight distortion can give a site a gradient or an asymmetry that the structure's symmetry forbids. Where it makes a site's atoms differ, the largest is given. An NQR line leaves out the hyperfine field of that order, which would split it.", "The remaining notes are on the crystal's structure and ground state.", "In our tests on oxides, the gap in r²SCAN with a U missed measured ones by 0.5 eV on average, and was about as often too wide as too narrow.", "r²SCAN+U can choose the wrong magnetic order, or give one to a crystal that really has none."], "caution": "Some of these results are doubtful; see the notes after them.", "values": {"sites": {"Ba1": {"Vzz_1e21_V_per_m2": -15.3, "asymmetry": 0.22, "isotope": "137Ba", "quadrupole_coupling_size_MHz": 87.1, "highest_NQR_line_MHz": 43.9}, "Ba2": {"Vzz_1e21_V_per_m2": -15.0, "asymmetry": 0.26, "isotope": "137Ba", "quadrupole_coupling_size_MHz": 85.4, "highest_NQR_line_MHz": 43.2}, "Co": {"Vzz_1e21_V_per_m2": -10.3, "asymmetry": 0.0, "Vzz_axis": "along c (towards a neighbouring O)", "isotope": "59Co", "quadrupole_coupling_size_MHz": 104, "highest_NQR_line_MHz": 22.4}, "Ti1": {"Vzz_1e21_V_per_m2": 1.06, "asymmetry": 0.0, "isotope": "49Ti", "quadrupole_coupling_size_MHz": 6.34, "highest_NQR_line_MHz": 1.36}, "Ti2": {"Vzz_1e21_V_per_m2": 1.11, "asymmetry": 0.28, "isotope": "49Ti", "quadrupole_coupling_size_MHz": 6.61, "highest_NQR_line_MHz": 1.41}, "Si1": {"Vzz_1e21_V_per_m2": 3.06, "asymmetry": 0.94}, "Si2": {"Vzz_1e21_V_per_m2": -2.96, "asymmetry": 0.98}, "O1": {"Vzz_1e21_V_per_m2": -4.02, "asymmetry": 0.0, "isotope": "17O", "quadrupole_coupling_size_MHz": 2.49, "highest_NQR_line_MHz": 0.746}, "O2": {"Vzz_1e21_V_per_m2": -0.86, "asymmetry": 0.0, "isotope": "17O", "quadrupole_coupling_size_MHz": 0.53, "highest_NQR_line_MHz": 0.159}, "O3": {"Vzz_1e21_V_per_m2": -0.84, "asymmetry": 0.09, "isotope": "17O", "quadrupole_coupling_size_MHz": 0.518, "highest_NQR_line_MHz": 0.155}, "O4": {"Vzz_1e21_V_per_m2": 6.06, "asymmetry": 0.56, "isotope": "17O", "quadrupole_coupling_size_MHz": 3.75, "highest_NQR_line_MHz": 1.07}, "O5": {"Vzz_1e21_V_per_m2": 4.99, "asymmetry": 0.41, "isotope": "17O", "quadrupole_coupling_size_MHz": 3.09, "highest_NQR_line_MHz": 0.898}, "O6": {"Vzz_1e21_V_per_m2": 3.96, "asymmetry": 0.15, "isotope": "17O", "quadrupole_coupling_size_MHz": 2.45, "highest_NQR_line_MHz": 0.732}, "O7": {"Vzz_1e21_V_per_m2": 4.89, "asymmetry": 0.41, "isotope": "17O", "quadrupole_coupling_size_MHz": 3.03, "highest_NQR_line_MHz": 0.881}, "O8": {"Vzz_1e21_V_per_m2": 4.03, "asymmetry": 0.07, "isotope": "17O", "quadrupole_coupling_size_MHz": 2.5, "highest_NQR_line_MHz": 0.748}, "O9": {"Vzz_1e21_V_per_m2": 6.92, "asymmetry": 0.23, "isotope": "17O", "quadrupole_coupling_size_MHz": 4.29, "highest_NQR_line_MHz": 1.27}, "O10": {"Vzz_1e21_V_per_m2": 4.85, "asymmetry": 0.42, "isotope": "17O", "quadrupole_coupling_size_MHz": 3.0, "highest_NQR_line_MHz": 0.872}}}, "structure": {"cell": {"a": 12.072, "c": 5.23}, "sites": [["Ba", "4d", 0.0771, 0.2507, 0], ["Ba", "4d", 0.2496, 0.5774, 0.0014], ["Co", "1a", 0, 0, 0.5539], ["Ti", "1b", 0.5, 0.5, 0.5434], ["Ti", "2c", 0, 0.5, 0.5394], ["Si", "4d", 0.1208, 0.7527, 0.52], ["Si", "4d", 0.2503, 0.378, 0.5189], ["O", "1a", 0, 0, 0.2268], ["O", "1b", 0.5, 0.5, 0.2201], ["O", "2c", 0, 0.5, 0.2157], ["O", "4d", 0.0647, 0.8591, 0.6595], ["O", "4d", 0.0644, 0.6433, 0.6469], ["O", "4d", 0.1223, 0.7542, 0.2156], ["O", "4d", 0.1426, 0.4359, 0.6491], ["O", "4d", 0.2509, 0.3769, 0.2145], ["O", "4d", 0.2497, 0.7508, 0.6336], ["O", "4d", 0.3581, 0.4339, 0.6527]], "relaxed_in": "r²SCAN+U (U = 2.3 eV on Co and 1.4 eV on Ti)", "starting_structure": "a calculated one from the Materials Project"}, "ground_state": {"method": "r²SCAN+U", "program": "dft", "energy_above_hull_meV_per_atom": 20, "magnetic_order": "ferromagnetic", "kind_of_order_is_decided_in_this_method": false}, "notes_on_the_results": {"notes": ["By Löwdin's projections, Co's d orbitals hold 6.81 electrons, and dxy + dx²−y² − (dxz + dyz)/2 − dz² is −0.35, with z along the axis of Vzz. These counts move charge from anions to cations, so they compare only between sites with like neighbours, and to about 0.03 electron. A positive imbalance makes Vzz more positive, but uneven p orbitals, which aren't counted, often outweigh it.", "Where the asymmetry is near 1, Vzz's sign and axis say little.", "The remaining notes are on the crystal's structure and ground state.", "The magnetic order is undecided, since the lowest states are too close to rank with confidence."]}, "run_times": {"this_property": ["r²SCAN+U single point with electric field gradients (52 atoms, 64 k-points, spin-polarised): 3.0 min on 16 vCPUs (AMD EPYC).", "r²SCAN+U single point (52 atoms, 64 k-points, spin-polarised): 2.6 min on 16 vCPUs (AMD EPYC).", "Together these used 89 vCPU-minutes."]}}